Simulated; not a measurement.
{"formula": "Mg6NiFeO8", "space_group": "Pmmm", "property": "electronic permittivity and Born charges", "method": {"name": "HSE06 perturbation theory, with the ions held, on the structure from r²SCAN+U (U = 2.4 eV on Ni and 2.5 eV on Fe), in its magnetic order and averaged over that order's domains", "program": "dft", "known_error": "In our tests of HSE06 on 15 magnetic insulators, beside four in which it gave no value or didn't finish, the electronic permittivity was typically 6% from the measured one, and no crystal's mean error was much over 10%, except in two compounds of Eu, whose values were 20 and 51% too high."}, "notes": ["The indices and the reflectance, at normal incidence, hold well below the gap and above the vibrations, and the polarisability is by Clausius and Mossotti's relation. A single permittivity is a mean over directions, and the single index and the reflectance follow from the mean electronic permittivity. The principal indices are listed lowest first, and the birefringence is their spread.", "Tensors have x along a and y in the plane of a and b, and a Born tensor is that of the atom at its site's listed position, with a row for each direction of the field. An element's sites are numbered in the structure's order.", "The structure's stability wasn't tested in HSE06.", "The remaining notes are on the crystal's structure and ground state.", "In our tests on oxides, the gap in r²SCAN with a U missed measured ones by 0.5 eV on average, and was about as often too wide as too narrow.", "r²SCAN+U can choose the wrong magnetic order, or give one to a crystal that really has none.", "With a U, an order of the d orbitals can distort a crystal far more than it really does."], "caution": "The crystal's structure or ground state is in some doubt; see the notes after the results.", "structure": {"cell": {"a": 4.19, "b": 4.235, "c": 8.469}, "sites": [["Mg", "1a", 0, 0, 0], ["Mg", "1c", 0, 0, 0.5], ["Mg", "2r", 0, 0.5, 0.2456], ["Mg", "2s", 0.5, 0, 0.2488], ["Ni", "1f", 0.5, 0.5, 0], ["Fe", "1h", 0.5, 0.5, 0.5], ["O", "1b", 0.5, 0, 0], ["O", "1d", 0.5, 0, 0.5], ["O", "1e", 0, 0.5, 0], ["O", "1g", 0, 0.5, 0.5], ["O", "2q", 0, 0, 0.2504], ["O", "2t", 0.5, 0.5, 0.2443]], "relaxed_in": "r²SCAN+U (U = 2.4 eV on Ni and 2.5 eV on Fe)", "starting_structure": "a calculated one from the Alexandria database"}, "values": {"electronic_permittivity": 3.51, "refractive_index": 1.87, "principal_refractive_indices": [1.87, 1.87, 1.877], "birefringence": 0.008, "reflectance_below_the_gap": 0.092, "electronic_polarisability_Å3_per_formula_unit": 16.3, "electronic_permittivity_tensor": [[3.5, 0, 0], [0, 3.5, 0], [0, 0, 3.52]], "born_charges_e": [{"site": "Mg1", "mean": 2.03, "tensor": [[2.04, 0, 0], [0, 2.04, 0], [0, 0, 2.0]]}, {"site": "Mg2", "mean": 2.02, "tensor": [[2.03, 0, 0], [0, 2.04, 0], [0, 0, 1.99]]}, {"site": "Mg3", "mean": 2.02, "tensor": [[2.03, 0, 0], [0, 2.0, 0], [0, 0, 2.04]]}, {"site": "Mg4", "mean": 2.03, "tensor": [[1.98, 0, 0], [0, 2.06, 0], [0, 0, 2.06]]}, {"site": "Ni", "mean": 1.99, "tensor": [[1.98, 0, 0], [0, 2.01, 0], [0, 0, 1.97]]}, {"site": "Fe", "mean": 2.22, "tensor": [[2.53, 0, 0], [0, 2.06, 0], [0, 0, 2.06]]}, {"site": "O1", "mean": -2.03, "tensor": [[-1.79, 0, 0], [0, -2.54, 0], [0, 0, -1.78]]}, {"site": "O2", "mean": -2.08, "tensor": [[-1.94, 0, 0], [0, -2.52, 0], [0, 0, -1.77]]}, {"site": "O3", "mean": -2.03, "tensor": [[-2.53, 0, 0], [0, -1.79, 0], [0, 0, -1.76]]}, {"site": "O4", "mean": -2.17, "tensor": [[-2.71, 0, 0], [0, -1.89, 0], [0, 0, -1.91]]}, {"site": "O5", "mean": -1.98, "tensor": [[-1.97, 0, 0], [0, -1.98, 0], [0, 0, -1.98]]}, {"site": "O6", "mean": -2.05, "tensor": [[-1.85, 0, 0], [0, -1.78, 0], [0, 0, -2.52]]}]}, "ground_state": {"method": "r²SCAN+U", "program": "dft", "energy_above_hull_meV_per_atom": 18, "magnetic_order": "antiferromagnetic"}, "notes_on_the_results": {"notes": ["The remaining notes are on the crystal's structure and ground state.", "The crystal's structure is within 0.1 Å of space group P4/mmm.", "The crystal's relaxation began in space group P4/mmm with 16 atoms in the primitive cell, and didn't keep that symmetry.", "The lowest calculated mixture of competing phases rests on the fitted energy of Ni, with which that metal's compounds are usually off by 0.1 eV for each of its atoms, and seldom by over 0.3. Alloys and other metal-rich compounds of Ni are left out in r²SCAN+U, and one of them might lower the mixture."]}, "run_times": {"this_property": ["HSE06 single point (32 atoms, 18 k-points, spin-polarised): 31 min on 16 vCPUs (AMD EPYC).", "HSE06 DFPT permittivity and Born charges with their ground state (32 atoms, 18 k-points, further k-points of its own for the field's response, spin-polarised): 17 min on 32 vCPUs (Intel Xeon).", "Together these used 18 vCPU-hours."]}}